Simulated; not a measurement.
{"formula": "HoPtBi", "space_group": "F-43m", "property": "Seebeck coefficient against doping and temperature", "of": {"carriers": "electrons"}, "method": {"name": "Boltzmann equation at a constant relaxation time, on r²SCAN's bands with spin–orbit coupling", "program": "VASP 6.6.1 and BoltzTraP2 26.3.1", "known_error": "In our tests on six undoped semimetals at 300 K, it had the wrong sign in four, and missed the measured coefficients by 9 to 177 μV/K. In later tests with our DFT code on ScAs and WSi₂, whose bands overlap by over 1 eV, it had the right signs, and missed their small coefficients by up to 7 μV/K. Our only test on a doped crystal whose bands overlap by over 0.1 eV in r²SCAN was Cu₃SbSe₄, which is really a semiconductor, and there it missed measured coefficients by up to 340 μV/K."}, "notes": ["The bands are VASP's, with its own PAW files, since our DFT code can't give spin–orbit coupling with the PAW files that we made to hold 4f in the core. So their gap without the coupling can differ from the ground state's.", "BoltzTraP2 interpolated the bands from 234 k-points that symmetry leaves distinct, and misses further points near the edges by about 1 meV.", "Each mass is that of one parabolic band with as many electrons and the same conductivity or Seebeck coefficient. Those are of the electrons alone, and count the undoped crystal's own among them.", "While one sign of carrier conducts, the coefficient depends on how the relaxation time changes with energy, and not on its length. The second set of values has scattering in proportion to the density of states, which in doped crystals missed measurements by more, nearly always falling short, and sometimes had the wrong sign. Among undoped semimetals it had the measured sign in CoSi, NbP, NbAs, TaAs and ScAs, but on r²SCAN's bands not in Fe₂VAl.", "Doping only moves the Fermi level in the static crystal's bands, which is crude at 10²¹ per cm³. Phonon drag and polarons are left out, and whether the crystal can be so doped or so heated isn't calculated.", "The remaining notes are on the crystal's structure and ground state.", "Ho is calculated as trivalent, with its 4f electrons held in the core, so their moment and levels are left out. Its PAW file is pslibrary's, regenerated with an added f projector that was set by agreement with VASP.", "The ground state's values with spin–orbit coupling are our DFT code's without it, plus the changes that VASP finds in r²SCAN, since our DFT code can't add it with our PAW files that hold 4f electrons in the core."], "caution": "Some of these results are doubtful; see the notes after them.", "values": {"net_doping_per_cm3": [1e+18, 1e+19, 1e+20, 1e+21], "seebeck_coefficient_microvolt_per_K": {"300 K": [-65, -74, -72, -31], "600 K": [-62, -73, -106, -67], "900 K": [-59, -66, -113, -99]}, "seebeck_coefficient_with_scattering_by_density_of_states_microvolt_per_K": {"300 K": [10, 6, -17, 28], "600 K": [16, 13, -14, 16], "900 K": [14, 13, -3, 2]}, "conductivity_over_relaxation_time_1e18_per_ohm_m_s": {"300 K": [6.3, 7.0, 15, 70], "600 K": [8.9, 9.3, 15, 68], "900 K": [12, 13, 16, 66]}, "undoped_seebeck_coefficient_microvolt_per_K": {"300 K": -64, "600 K": -61, "900 K": -58}, "undoped_seebeck_coefficient_with_scattering_by_density_of_states_microvolt_per_K": {"300 K": 10, "600 K": 16, "900 K": 14}, "undoped_conductivity_over_relaxation_time_1e18_per_ohm_m_s": {"300 K": 6.3, "600 K": 8.9, "900 K": 12}, "undoped_carriers_of_each_sign_per_cm3": {"300 K": 1.8e+19, "600 K": 3.5e+19, "900 K": 6.1e+19}, "fermi_level_above_the_conduction_band_bottom_eV": {"300 K": [0.03, 0.04, 0.11, 0.4], "600 K": [0.01, 0.02, 0.09, 0.37], "900 K": [-0.01, 0.0, 0.06, 0.34]}, "conductivity_mass_in_electron_masses": {"300 K": [0.13, 0.13, 0.2, 0.4], "600 K": [0.2, 0.2, 0.24, 0.41], "900 K": [0.26, 0.26, 0.28, 0.43]}, "seebeck_mass_in_electron_masses": {"300 K": [0.49, 0.5, 0.62, 1.0], "600 K": [0.6, 0.61, 0.65, 1.1], "900 K": [0.7, 0.71, 0.74, 1.2]}, "highest_power_factor_over_relaxation_time_1e10_W_per_m_K2_s": {"300 K": 7.8, "600 K": 30, "900 K": 65}, "doping_at_that_power_factor_per_cm3": {"300 K": 1e+20, "600 K": 1e+21, "900 K": 1e+21}, "seebeck_coefficient_at_that_power_factor_microvolt_per_K": {"300 K": -72, "600 K": -67, "900 K": -99}, "with_a_coefficient_of_at_least_100_microvolt_per_K": {"highest_power_factor_over_relaxation_time_1e10_W_per_m_K2_s": {"600 K": 20, "900 K": 62}, "doping_at_that_power_factor_per_cm3": {"600 K": 2e+20, "900 K": 9e+20}, "seebeck_coefficient_at_that_power_factor_microvolt_per_K": {"600 K": -101, "900 K": -100}}, "overlap_of_these_bands_eV": 0.11}, "structure": {"cell": {"a": 6.668}, "sites": [["Ho", "4a", 0, 0, 0], ["Pt", "4c", 0.25, 0.25, 0.25], ["Bi", "4b", 0.5, 0.5, 0.5]], "relaxed_in": "r²SCAN", "starting_structure": "a calculated one from the Materials Project"}, "ground_state": {"method": "r²SCAN", "program": "our DFT code", "energy_above_hull_meV_per_atom": 0, "magnetic_order_without_4f_moments": "none"}, "notes_on_the_results": {"notes": ["The undoped crystal's own electrons and holes change the coefficient by 10 μV/K or more up to 10¹⁹ per cm³ at 300 K, up to 10²⁰ at 600 K and up to 10²⁰ at 900 K, and the second set's often at heavier doping and lower temperature too. Those values hang on the overlap, and on giving electrons and holes the same relaxation time. In our DFT code and without spin–orbit coupling, HSE06 gives these bands no gap.", "The bands have an overlap of 0.11 eV, against a gap or overlap of under 0.05 eV without spin–orbit coupling. A narrow gap or an overlap can change much with the method, and these results with it. The 4f electrons of Ho are held in the core. That leaves out their moments, which would scatter the carriers, and their levels, which may lie in the gap and trap them.", "Within 0.3 eV of their bottom, the conduction bands have minima at a point near k = (0.1, 0.1, 0.1) (8 valleys). Here k is in the reciprocal axes of the conventional cell. Valleys with a barrier of under 15 meV between them count as one.", "If the real crystal has a gap, even HSE06 may leave it too narrow or closed, since the structure was relaxed without one, which can move the bonds that set it.", "The undoped values hang on the overlap, and the coefficient above all on the assumption that electrons and holes have the same relaxation time. At 300, 600 and 900 K the two sets disagree even in its sign, so the bands alone don't settle it.", "The highest power factor is sought among the dopings of 10¹⁷ to 10²¹ per cm³ that give the coefficient the carriers' own sign, and leave the Fermi level within 0.5 eV of the overlap. At 600 and 900 K it is still rising at one of those limits. At 300, 600 and 900 K its coefficient is under 100 μV/K in size, so the carriers' own conduction of heat would leave a poor thermoelectric.", "The remaining notes are on the crystal's structure and ground state.", "The ground state's bands, in r²SCAN, touch or overlap only slightly, and that functional can close a real gap."]}, "run_times": {"this_property": ["VASP, r²SCAN single point, 2 runs (3 atoms): 15 s (4×4×4 k-mesh, light settings) and 48 s (11×11×11 k-mesh) on 4 vCPUs (Intel Xeon).", "VASP, r²SCAN single point with band energies (3 atoms, 9×9×9 k-mesh, bands at 243 k-points): 2.2 min on 4 vCPUs (Intel Xeon).", "VASP, r²SCAN+SOC single point with band energies, 4 runs (3 atoms, 9×9×9 k-mesh): from 2.7 min (bands at 29 k-points) to 5.0 min (bands at 101 k-points) on 16 vCPUs (AMD EPYC), summing to 17 min.", "BoltzTraP2, band interpolation and Boltzmann transport (3 atoms, 10 bands, 234 irreducible k-points): 17 s on 4 vCPUs (AMD EPYC).", "BoltzTraP2, band interpolation and search for valleys (3 atoms, 10 bands, 234 irreducible k-points): 17 s on 4 vCPUs (AMD EPYC).", "Together these used 4.7 vCPU-hours."]}}